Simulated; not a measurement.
{"formula": "SrCaLaSbO6", "space_group": "Pc", "property": "spin–orbit splittings at the band edges", "method": {"name": "r²SCAN with spin–orbit coupling", "program": "dft", "known_error": "In our tests on 11 semiconductors with no atom heavier than tellurium, r²SCAN's split-off energies were typically 5% under the measured ones (in Carrier and Wei, arXiv:cond-mat/0403409), while its gaps are usually too narrow, and its spin splittings have had only one test against measurement (Sakano et al., arXiv:1205.3005)."}, "notes": ["The bands, and so the gap, were made self-consistent with spin–orbit coupling, with no atom moved.", "Coordinates of k are in the reciprocal axes of the conventional cell.", "The remaining notes are on the crystal's structure and ground state.", "The gap in r²SCAN is typically 20 to 30% too narrow, by our tests."], "values": {"r²SCAN_gap_without_the_coupling_eV": 4.66, "r²SCAN_gap_with_the_coupling_eV": 4.66, "valence_top_at": "near k = (0.04, 0.5, −0.38)", "conduction_bottom_at": "Γ", "valence_spin_splitting_meV": 4, "conduction_spin_splitting_meV": 0, "conduction_spin_splitting_coefficient_α_eV_Å": "under 0.05"}, "structure": {"cell": {"a": 5.767, "b": 5.931, "c": 10.051, "beta": 124.88}, "sites": [["Sr", "2a", 0, 0.2077, 0], ["Ca", "2a", 0.2615, 0.2449, 0.7501], ["La", "2a", 0.5228, 0.3019, 0.4978], ["Sb", "2a", 0.7616, 0.2488, 0.2505], ["O", "2a", 0.0984, 0.2163, 0.4804], ["O", "2a", 0.4425, 0.291, 0.0194], ["O", "2a", 0.5315, 0.0674, 0.3018], ["O", "2a", 0.6254, 0.481, 0.8066], ["O", "2a", 0.878, 0.0326, 0.6934], ["O", "2a", 0.9918, 0.4433, 0.2071]], "relaxed_in": "r²SCAN", "starting_structure": "a calculated one from the Alexandria database"}, "ground_state": {"method": "r²SCAN", "program": "dft", "energy_above_hull_meV_per_atom": 0, "magnetic_order": "none"}, "notes_on_the_results": {"notes": ["Without the coupling, neither edge is a threefold level that lies clear of the other bands, so no split-off energy is given.", "Spins at the valence edge: the band's two branches lie 3.8 meV apart. The edge lies 0.135 Å⁻¹ from the zone-boundary point k = (0, 0.5, 0.5), where time reversal makes them meet, and 14 meV higher than the band there. That is more than the splitting, so the edge has been moved by something else, and no linear coefficient describes it.", "Spins at the conduction edge: the band's two branches lie within 1 meV of each other. Near Γ they have no splitting that is linear in k, or one with a coefficient under 0.05 eV Å. The fit gives about 0.014, which is too small to be resolved here."]}, "run_times": {"this_property": ["r²SCAN+SOC single point with band energies (20 atoms, 36 k-points, with a search for the band edges over many further k-points): 87 s on 16 vCPUs (AMD EPYC)."]}}